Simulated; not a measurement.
{"formula": "SrAs3", "space_group": "C2/m", "property": "surface energy and work function", "of": {"face": "(1 1 -1)", "termination": "As, with As at 0.66 Å and Sr at 1.21 Å beneath it as cut"}, "method": {"name": "r²SCAN+rVV10 on a slab", "program": "dft", "known_error": "In our r²SCAN tests, work functions were 0.2 eV too low on average and up to 0.7 (37 faces of 16 crystals), and five elements' mean surface energies within 21% of measurement; compounds' are untested."}, "notes": ["The surface stress is rough: in our test on one face of a metal, it went from 0.8 to 1.9 N/m with the mesh and the thickness.", "The cut breaks 13.8 Sr–As (3.23 to 3.51 Å) and 4.6 As–As (2.47 Å) bonds per nm², for the two new faces together.", "The slab is bare and stoichiometric. A learned potential (PET-OMat) chose its cut and starting positions, from which r²SCAN+rVV10 relaxed it. A reconstruction may have been missed, and no other thickness was tried."], "structure": {"cell": {"a": 9.61, "b": 7.674, "c": 5.88, "beta": 112.77}, "sites": [["Sr", "4i", 0.1634, 0, 0.3344], ["As", "4i", 0.4962, 0, 0.7873], ["As", "8j", 0.1387, 0.2324, 0.8059]], "relaxed_in": "r²SCAN+rVV10", "starting_structure": "a calculated one from the Materials Project", "slab": {"atoms": 24, "thickness_A": 13.7, "surface_cell": {"a": 6.15, "b": 7.11, "gamma": 93.4}}}, "values": {"surface_energy_J_per_m2": 0.86, "work_function_eV": 4.38, "tensile_surface_stress_averaged_over_directions_N_per_m": 1.1, "outer_atoms_move_out_from_slab_middle_A": {"As": 0.0}}, "ground_state": {"method": "r²SCAN+rVV10", "program": "dft", "energy_above_hull_meV_per_atom": 0, "magnetic_order": "none"}, "notes_on_the_results": {"notes": ["Another cut of this face gives 0.77 J/m², as the mean of its two sides.", "Another cut of this face gives 0.81 J/m², as the mean of its two sides."]}, "run_times": {"this_property": ["The learned potential PET-OMat, first guess at the structure, which DFT may not use (8 atoms): 10 s on 4 vCPUs (Intel Xeon).", "The learned potential PET-OMat, screening and relaxations of candidate slabs, 3 runs (at most 112 atoms): from 48 s (1 face) to 3.9 min (12 faces) on 16 vCPUs (AMD EPYC), summing to 5.8 min.", "r²SCAN+rVV10 relaxation in a fixed cell, 6 runs (cell with vacuum): from 44 s (24 atoms, 36 k-points, 7 steps) to 3.5 min (48 atoms, 18 k-points, 7 steps) on 16 vCPUs (AMD EPYC), summing to 11 min.", "r²SCAN+rVV10 single point, 10 runs: from 14 s (8 atoms, 972 k-points) to 2.1 min (24 atoms, 90 k-points, cell with vacuum) on 16 vCPUs (AMD EPYC), summing to 11 min.", "r²SCAN+rVV10 single point with band energies, 2 runs (24 atoms, cell with vacuum): 2.4 min (72 k-points, bands at 20 k-points) and 2.8 min (90 k-points, bands at 29 k-points) on 16 vCPUs (AMD EPYC).", "Together these used 8.9 vCPU-hours.", "These runs were for 6 cuts of its faces together."]}}